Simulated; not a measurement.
{"formula": "AuAs", "space_group": "P4_2/mmc", "property": "optical response and colour of a metal", "method": {"name": "r²SCAN", "program": "dft", "known_error": "In our tests on 21 metals, its reflectance near 633 nm missed the measured one by 4 percentage points in the median, but by 19 to 28 in copper, TiN and AuAl₂, and in an earlier test by 38 in VN."}, "notes": ["The spectrum is that of independent particles, without local fields or spin–orbit coupling. The free electrons' damping isn't calculated, but taken as 0.1 eV. The transitions between bands are smeared by 0.1 eV, and their lifetimes, which would smooth peaks and dips, are left out.", "A reflectance is a flat surface's at normal incidence, and the colour is that of its mirror reflection in daylight. They and ε are means over polarisations. The film is free-standing and has that mean ε, and the sunlight is AM1.5G. The sphere is far smaller than the wavelength, and a value for a range is a mean over photon energy.", "r²SCAN puts the filled d bands of Au too high, so any transitions from them begin too low, in a true metal by some tenths of an eV.", "The lowest plasmon is taken as the first energy at which ε₁ rises through zero with an ε₂ under 2, or under 5 if that zero is sharp. The strongest peak of energy loss can lie far higher."], "structure": {"cell": {"a": 3.997, "c": 6.07}, "sites": [["Au", "2c", 0, 0.5, 0], ["As", "2e", 0, 0, 0.25]], "relaxed_in": "r²SCAN", "starting_structure": "a calculated one from the Open Quantum Materials Database"}, "values": {"unscreened_plasma_energy_of_free_electrons_eV": 3.93, "least_unscreened_plasma_energy_over_polarisations_eV": 3.71, "polarisation_of_plasmon_and_onset": "along c", "lowest_plasmon_eV": 0.83, "interband_onset_eV": 0.93, "width_of_clear_window_above_plasmon_eV": 0.1, "reflectance_percent": {"450 nm": 41, "550 nm": 48, "633 nm": 49, "650 nm": 49}, "permittivity_at_633_nm": {"ε1": 4.9, "ε2": 17}, "interband_ε2": {"0.5 eV": 0.0, "0.75 eV": 0.04, "1 eV": 2.0, "1.25 eV": 19, "1.5 eV": 22, "2 eV": 17, "3 eV": 12, "5 eV": 7.2}, "colour_CIELAB": {"L*": 75, "a*": -1, "b*": 7, "C*": 7}, "sunlight_absorbed_by_an_opaque_piece_percent": 51, "daylight_through_a_10_nm_film_percent": 28, "width_of_hyperbolic_range_eV": 0.7, "absorption_of_a_small_sphere_in_water_um2_per_um3": {"400 to 700 nm": 21, "700 to 1350 nm": 4.3}, "mean_interband_ε2_from_800_to_2500_nm": 8.8}, "ground_state": {"method": "r²SCAN", "program": "dft", "energy_above_hull_meV_per_atom": 8, "magnetic_order": "none"}, "notes_on_the_results": {"notes": ["The free electrons' plasma energy is 3.93 eV (3.7 across c and 4.3 along c). The plasmon is given for light polarised along c, where the crystal conducts best. With the transitions between bands, the lowest plasmon lies at 0.83 eV, where that polarisation's ε₁ rises through zero and ε₂, with the free electrons' part, is 3.3. With such a loss a zero counts only if its width is under a fifth of its energy, and this one's width is 0.08 eV, which depends on the assumed damping. By axis, the lowest plasmons are: 0.82 eV across c and 0.83 eV along c.", "Up to 8 eV, the mean ε₂ of the transitions between bands has local peaks of 26 at 1.4 eV and 9.1 at 5.4 eV. For light polarised along c, the ε₂ of the transitions between bands first reaches 1 at 0.93 eV. It stays under 1 from the plasmon up to 0.93 eV, which is a clear window of 0.10 eV, less than the transitions are smeared by.", "At 633 nm, by axis, ε is −0.28 + 13i across c and 15 + 26i along c. Depending on the polarisation, it reflects 47% across c and 53% along c, a contrast of 7 points by the unrounded values.", "Between 0.5 and 5 eV, a small sphere of it in water absorbs with its most prominent peak at 0.78 eV, where its cross-section for each volume is 24 μm² per μm³ and ε is −2.6 + 3.0i for the polarisation that absorbs most. By 5 eV that cross-section has risen further, to 55. The sphere's plasmon needs ε₁ near −3.5 and a small ε₂.", "From 3.97 eV to 4.67 eV the crystal is hyperbolic: ε₁ is negative for one polarisation and positive for another, and in both larger in size than ε₂. The loss matters least at 4.32 eV, where ε is 5.9 + 4.4i across c and −8.6 + 4.9i along c. Its lower end is set by the negative ε₁, and just beyond it ε is −14 + 14i along c. Its upper end is set by the positive ε₁, and just beyond it ε is 6.5 + 6.5i across c."]}, "run_times": {"this_property": ["r²SCAN single point with independent-particle optics (4 atoms, 640 k-points, 320-point k-mesh for the optics, 63 bands, k·p interpolation between the k-points): 27 s on 4 vCPUs (AMD EPYC)."]}}